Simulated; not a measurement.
{"formula": "FrLiWO4", "space_group": "I-4", "property": "electric field gradients and quadrupole couplings", "method": {"name": "r²SCAN+U (U = 3 eV on W)", "program": "dft", "known_error": "In our tests on 74 crystals, none a known magnet or with a U, 83 quadrupole couplings lay typically 10% from the measured ones, but small ones can be far off, and in four salts with nearly degenerate d orbitals Fe's Mössbauer splittings were mostly 1.6 to 3 times too large."}, "notes": ["The gradients are for atoms at rest. Vzz is the tensor's principal value of largest size. A coupling is the size of eQVzz/h, for the isotope's tabulated quadrupole moment Q (Stone, IAEA, INDC(NDS)-0833, 2021).", "Spin–orbit coupling is left out, which can move the gradients at and beside W. In our tests it moved some heavy elements' by next to nothing, and Bi's in Bi₂Se₃ by over half.", "We haven't compared a gradient at Fr and W with measurement, so the known error doesn't cover it.", "The remaining notes are on the crystal's structure and ground state.", "Nearly all the compounds of Fr from which the hull is built are copies of like elements' compounds, so a missing competing phase is likelier than usual.", "In our tests on oxides, the gap in r²SCAN with a U missed measured ones by 0.5 eV on average, and was about as often too wide as too narrow."], "values": {"sites": {"Fr": {"Vzz_1e21_V_per_m2": 0.57, "asymmetry": 0.0}, "Li": {"Vzz_1e21_V_per_m2": 0.02, "asymmetry": 0.0, "Vzz_axis": "along c", "isotope": "7Li", "quadrupole_coupling_size_MHz": 0.019, "highest_NQR_line_MHz": 0.01}, "W": {"Vzz_1e21_V_per_m2": 0.086, "asymmetry": 0.0}, "O": {"Vzz_1e21_V_per_m2": 1.1, "asymmetry": 0.14, "isotope": "17O", "quadrupole_coupling_size_MHz": 0.68, "highest_NQR_line_MHz": 0.203}}}, "structure": {"cell": {"a": 5.974, "c": 8.388}, "sites": [["Fr", "2a", 0, 0, 0], ["Li", "2c", 0, 0.5, 0.25], ["W", "2b", 0, 0, 0.5], ["O", "8g", 0.0438, 0.2391, 0.3776]], "relaxed_in": "r²SCAN+U (U = 3 eV on W)", "starting_structure": "a guess, made by putting other elements into another crystal's structure, with its cell estimated from like compounds, by learned potentials and a fit to DFT's volumes"}, "ground_state": {"method": "r²SCAN+U", "program": "dft", "energy_above_hull_meV_per_atom": 0, "magnetic_order": "none"}, "run_times": {"this_property": ["r²SCAN+U single point with electric field gradients (7 atoms, 7×7×7 k-mesh): 28 s on 4 vCPUs (Intel Xeon)."]}}